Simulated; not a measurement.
{"title": "On MgCl₂(10-14), one Mg atom takes 1 OCH₃ in exchange for the surface's halide", "sort": "ligand exchange", "process": "A model of a step in thermal atomic layer etching. Materials and reagents are varied systematically, so this pair needn't be a known or workable etch.", "surface": "MgCl₂(10-14). The reacting atom is one of the top Mg atoms, chosen for its low coordination. It starts with 5 Cl as neighbours, of which no Cl is terminal.", "notation": "Each energy is that of its equation's right side less the left, so it's negative where energy is released. What isn't in square brackets is a gas.", "series": [{"series": "On chlorides, heavier halides and chlorinated surfaces, a metal atom takes 1 OCH₃ in exchange for the surface's halide", "what_changes": "the surface", "here": "MgCl₂(10-14)"}, {"series": "On the (10-14) face of a dichloride of the CdCl₂ type, a metal atom takes 1 OCH₃ in exchange for the surface's halide", "what_changes": "the compound", "here": "MgCl₂"}, {"series": "On MgCl₂(10-14), one Mg atom takes 1 of an anionic ligand in exchange for the surface's halide", "what_changes": "the ligand", "here": "OCH₃"}, {"series": "On MgCl₂(10-14), one Mg atom takes one OCH₃ after another", "what_changes": "their number", "here": 1}], "method": {"slab": "The slab was cut from the crystal, at r²SCAN+rVV10's lattice, as a stoichiometric and nonpolar one whose ending the learned potential PET-MAD chose. Both its sides were relaxed in r²SCAN+rVV10 before its lowest atoms were held. For this record DFT relaxed all but the 18 held atoms of the slab's 72 (Mg₂₄Cl₄₈), in a periodic cell of 13.03 by 13.03 Å at 113° (1.56 nm²) that is 27.5 Å high.", "dft": "Plane-wave PAW DFT in our DFT code, with a cutoff of 570 eV (around which the plane waves fade out), the Γ point alone, Gaussian smearing of 0.02 eV and a dipole correction. Each gas is one molecule in a box, at the same cutoff. Structures were converged on r²SCAN+rVV10's own forces, to 0.03 eV/Å unless a doubt says otherwise, by our optimiser, in which a learned potential only chooses the next point. Each energy is then a single point with a search for lower electronic states, magnetic ones included. The values in HSE06-D3(BJ), rev-vdW-DF2, RPBE and ωB97M-V are such single points on r²SCAN+rVV10's structures, and not those methods' own minima or saddles. RPBE has no dispersion term, so can put a state that dispersion binds, as it does a large adsorbed molecule, far too high.", "search": "Each changed surface was searched with the potential PET-MAD-S 1.6, learned from r²SCAN without spin, with D3(BJ) added, in 144 to 480 relaxations from random starts, short hot dynamics, ligands placed anew and hops of anions. Only forms in which every ligand is whole and bonded to the reacting atom, and no other metal atom has moved by over 1.6 Å, were counted. Those counts include a deeper search, from new starts and with more moves of anions, for the surface without its Mg atom and 2 Cl. The vacancy was also searched without the limit on moves, which gained 0.1 eV at most. Molecules' shapes and spins were searched with the learned potential OrbMol-v2. DFT relaxed the lowest one or few of each, and its own lowest is given. A lower form may exist.", "crystal": "The bulk crystal is MgCl₂ in the space group R-3m, relaxed in r²SCAN+rVV10, with a 7×7×7 mesh of k-points."}, "known_errors": ["This sort missed our check against the temperatures at which chlorosilanes and TiCl₄ begin to etch fluoride powders, which tests only an order. Over 17 cases, the energy of an atom's whole removal from one flat face in r²SCAN+rVV10 put 28 of 38 like pairs (74%) in the measured order, where the mark was 75% and chance gives 50%. Those cases rest on seven slabs, and no other ligand or sort of surface was tested.", "A search with twice the effort and another seed led DFT to a form of one of the changed surfaces over 0.1 eV lower in 11 of 46 repeated cases (by up to 1.33 eV). Those repeats were made without any deeper search. On halides, slabs with 1.5 to 2.1 times the atoms changed 12 cases' energies by 0.076 eV on average (2.1% of their mean size), and by at most 0.22. VASP, on the same structures and where it found the same total moments, changed 26 cases' energies by 0.035 eV on average (1.3% of their mean size), and by at most 0.18. A finer k-mesh changed 24 cases' energies by 0.007 eV on average (0.2% of their mean size), and by at most 0.08.", "With two or more ligands on the atom, one search alone can miss a far lower form. ", "Molecules and crystals passed our check of the changes between like cases, against measured or tabulated enthalpies, which include the vibrations that these energies lack. r²SCAN+rVV10's mean errors, with their shares of the enthalpies' mean size, were 0.17 eV (5%) for 19 sublimations of halides, 0.10 eV (9%) for 13 gaseous dimers and adducts, 0.31 eV (33%) for 9 gas reactions that each exchange two to four F for Cl (half of it from InF₃ alone) and 0.33 eV (35%) for 4 reactions that form gaseous acetylacetonates. In the first two groups its values mostly lie above the enthalpies. On r²SCAN+rVV10's structures the four shares were 4, 8, 50 and 52% in HSE06-D3(BJ); 11, 10, 39 and 46% in rev-vdW-DF2; 43, 42, 41 and 53% in RPBE; 4, 5, 35 and 24% in ωB97M-V.", "Energies are electronic ones, extrapolated to no smearing, with no zero-point, thermal or entropy terms and no spin–orbit coupling. They hold for this slab and coverage, and the slab's size wasn't varied for this case.", "These are differences between minima. No barrier was calculated, nor any decomposition of the ligands, and each gas is the one written molecule, though some would condense or form larger ones."], "values": [{"quantity": "energy to take up the last ligand from its acid", "definition": "[the starting surface] + CH₃OH → [the surface with 1 OCH₃ on its Mg atom and 1 Cl fewer] + HCl", "eV": {"r²SCAN+rVV10": 0.22, "HSE06-D3(BJ)": 0.32, "rev-vdW-DF2": 0.17, "RPBE": 0.36, "ωB97M-V": 0.22}, "agreement": "The 4 methods with dispersion agree on the sign, and span 0.15 eV, or 68% of r²SCAN+rVV10's value. RPBE, without dispersion, has the same sign as r²SCAN+rVV10."}, {"quantity": "energy for the atom to leave with its ligands", "definition": "[the surface with 1 OCH₃ on its Mg atom and 1 Cl fewer] → [the surface without its Mg atom and 2 Cl] + MgCl(OCH₃)", "eV": {"r²SCAN+rVV10": 4.02, "HSE06-D3(BJ)": 4.05, "rev-vdW-DF2": 3.69, "RPBE": 2.49, "ωB97M-V": 4.02}, "agreement": "The 4 methods with dispersion agree on the sign, and span 0.36 eV, or 9% of r²SCAN+rVV10's value. RPBE, without dispersion, has the same sign as r²SCAN+rVV10."}, {"quantity": "energy for the atom to leave as its plain halide", "definition": "[the starting surface] → [the surface without its Mg atom and 2 Cl] + MgCl₂", "eV": {"r²SCAN+rVV10": 3.39, "HSE06-D3(BJ)": 3.48, "rev-vdW-DF2": 3.07, "RPBE": 1.98, "ωB97M-V": 3.39}, "agreement": "The 4 methods with dispersion agree on the sign, and span 0.41 eV, or 12% of r²SCAN+rVV10's value. RPBE, without dispersion, has the same sign as r²SCAN+rVV10."}, {"quantity": "energy of the whole removal from this site", "definition": "[the starting surface] + CH₃OH → [the surface without its Mg atom and 2 Cl] + MgCl(OCH₃) + HCl", "eV": {"r²SCAN+rVV10": 4.24, "HSE06-D3(BJ)": 4.37, "rev-vdW-DF2": 3.85, "RPBE": 2.85, "ωB97M-V": 4.24}, "agreement": "The 4 methods with dispersion agree on the sign, and span 0.52 eV, or 12% of r²SCAN+rVV10's value. RPBE, without dispersion, has the same sign as r²SCAN+rVV10."}, {"quantity": "energy of the whole removal from the bulk crystal", "definition": "[one Mg atom's share of the bulk crystal] + CH₃OH → MgCl(OCH₃) + HCl", "eV": {"r²SCAN+rVV10": 3.56, "HSE06-D3(BJ)": 3.67, "rev-vdW-DF2": 3.2, "RPBE": 2.39, "ωB97M-V": 3.55}, "agreement": "The 4 methods with dispersion agree on the sign, and span 0.47 eV, or 13% of r²SCAN+rVV10's value. RPBE, without dispersion, has the same sign as r²SCAN+rVV10."}], "states": {"about": "All of these are r²SCAN+rVV10's, unless a key names another method. An atom's number is its place in the cell, and a bonded neighbour is any atom within about 1.3 times the sum of the covalent radii. A slab's gap and edges are those of the whole thin slab at its k-points, surface states and underside included, so they aren't the material's own. Where a molecule has no bound empty level, its LUMO is a state of its box. The dipole is the whole cell's, and is positive where its positive end is on top. Numbers differ from state to state. Positions are those of the reacting atom, its ligands and their bonded neighbours, or of the atoms around a vacancy, with the vacuum along +z.", "each": [{"state": "the starting surface", "formula": "Mg₂₄Cl₄₈", "bonded_neighbours_Å": {"Mg24": "Cl66 2.39, Cl61 2.39, Cl48 2.44, Cl58 2.56, Cl59 2.56"}, "bonds_that_tie_it_to_the_surface_Å": {"Mg24": [2.39, 2.39, 2.44, 2.56, 2.56]}, "bader_charges_e": {"Mg24": 1.74}, "gap_eV": {"r²SCAN+rVV10": 6.11, "HSE06-D3(BJ)": 6.69}, "band_edges_from_the_vacuum_eV": {"r²SCAN+rVV10": {"highest_filled": -7.84, "lowest_empty": -1.73}, "HSE06-D3(BJ)": {"highest_filled": -8.43, "lowest_empty": -1.74}}, "dipole_e_Å": 0.01, "positions_Å": "Mg24 9.83 1.74 13.87; Cl48 9.98 1.96 11.45; Cl58 9.31 4.24 13.98; Cl59 12.34 2.24 13.98; Cl61 10.53 -0.49 14.39; Cl66 7.51 1.51 14.39"}, {"state": "the surface with 1 OCH₃ on its Mg atom and 1 Cl fewer", "formula": "Mg₂₄CH₃OCl₄₇", "other_starts_relaxed_by_dft_lie_higher_by_eV": [0.01, 0.07], "bonded_neighbours_Å": {"Mg24": "O72 2.15, Cl60 2.38, Cl48 2.43, Cl65 2.45, Cl58 2.56"}, "bonds_that_tie_it_to_the_surface_Å": {"Mg24": [2.38, 2.43, 2.45, 2.56]}, "ligands'_bonds_to_metal_atoms_Å": ["OCH₃: O72–Mg15 2.14, O72–Mg20 2.04, O72–Mg24 2.15"], "rise_from_its_starting_place_Å": -0.09, "bader_charges_e": {"Mg24": 1.74, "O72": -1.43, "sum over the ligands": -0.9}, "gap_eV": {"r²SCAN+rVV10": 6.01, "HSE06-D3(BJ)": 6.61}, "band_edges_from_the_vacuum_eV": {"r²SCAN+rVV10": {"highest_filled": -7.7, "lowest_empty": -1.69}, "HSE06-D3(BJ)": {"highest_filled": -8.29, "lowest_empty": -1.68}}, "dipole_e_Å": 0.08, "positions_Å": "Mg15 12.79 -0.09 13.78; Mg20 12.39 2.32 11.52; Mg24 10.01 1.74 13.78; Cl48 9.92 1.94 11.36; Cl58 9.44 4.23 13.95; Cl60 10.61 -0.36 14.70; Cl65 7.63 1.53 14.32; O72 12.13 1.93 13.50; C73 12.73 2.83 14.46; H74 12.53 2.49 15.48; H75 13.81 2.88 14.32; H76 12.33 3.84 14.34"}, {"state": "CH₃OH", "formula": "CH₄O", "bonded_neighbours_Å": {"H1": "O2 0.96"}, "bader_charges_e": {"H1": 0.56, "O2": -1.11}}, {"state": "HCl", "formula": "HCl", "bonded_neighbours_Å": {"H1": "Cl2 1.28"}, "bader_charges_e": {"H1": 0.29, "Cl2": -0.29}}, {"state": "the surface without its Mg atom and 2 Cl", "formula": "Mg₂₃Cl₄₆", "bonded_neighbours_Å": {"Cl46": "Mg20 2.39, Mg17 2.39", "Cl63": "Mg23 2.30, Mg17 2.50", "Cl57": "Mg15 2.29, Mg20 2.50", "Mg17": "Cl46 2.39, Cl63 2.50, Cl49 2.51, Cl56 2.58, Cl44 2.59, Cl32 2.61", "Mg23": "Cl63 2.30, Cl62 2.34, Cl56 2.39, Cl54 2.40", "Mg15": "Cl57 2.29, Cl59 2.34, Cl47 2.39, Cl58 2.40", "Cl56": "Mg23 2.39, Mg14 2.50, Mg17 2.58", "Mg14": "Cl44 2.46, Cl31 2.47, Cl40 2.47, Cl56 2.50, Cl41 2.53, Cl54 2.54"}, "gap_eV": {"r²SCAN+rVV10": 5.61, "HSE06-D3(BJ)": 6.21}, "dipole_e_Å": 0.23, "positions_Å": "Mg14 6.40 6.47 11.41; Mg15 13.34 -0.01 13.90; Mg17 9.42 4.27 11.63; Mg23 6.79 4.21 13.86; Cl46 9.98 1.95 11.47; Cl56 6.86 4.01 11.48; Cl57 12.39 2.07 14.11; Cl63 9.07 4.16 14.10"}, {"state": "MgCl(OCH₃)", "formula": "MgCH₃OCl", "bonded_neighbours_Å": {"Mg1": "O3 1.75, Cl2 2.18"}, "bader_charges_e": {"Mg1": 1.74, "Cl2": -0.86, "O3": -1.46}, "homo_lumo_gap_eV": {"r²SCAN+rVV10": 4.58, "HSE06-D3(BJ)": 5.27}, "positions_Å": "Mg1 9.81 7.47 7.83; Cl2 11.83 6.65 7.75; O3 8.19 8.13 7.89; C4 6.91 8.64 7.94; H5 6.16 7.85 7.88; H6 6.72 9.34 7.11; H7 6.73 9.19 8.88"}, {"state": "MgCl₂", "formula": "MgCl₂", "bonded_neighbours_Å": {"Mg1": "Cl3 2.17, Cl2 2.17"}, "bader_charges_e": {"Mg1": 1.7, "Cl3": -0.85}}]}, "run_times": ["r²SCAN+rVV10 relaxation in our DFT code, with the learned potential PET-MAD choosing the steps, 6 runs (69 to 76 atoms): 32 to 106 s each on 16 vCPUs (AMD EPYC, Intel Xeon).", "r²SCAN+rVV10 single point in our DFT code, with a search for lower electronic states, 6 runs (69 to 76 atoms): 41 to 97 s each on 16 vCPUs (AMD EPYC, Intel Xeon).", "search for low forms with the learned potential PET-MAD and D3(BJ), 5 runs (69 to 76 atoms): 631 to 1,214 s each on 16 vCPUs (AMD EPYC, Intel Xeon).", "search for low forms with the learned potential PET-MAD and D3(BJ) (72 atoms): 711 s on 32 vCPUs (AMD EPYC).", "rev-vdW-DF2 single point in our DFT code, with a search for lower electronic states, 4 runs (69 to 76 atoms): 30 to 50 s each on 16 vCPUs (AMD EPYC).", "RPBE single point in our DFT code, with a search for lower electronic states, 4 runs (69 to 76 atoms): 20 to 32 s each on 16 vCPUs (AMD EPYC).", "HSE06-D3(BJ) single point in our DFT code, with a search for lower electronic states, 3 runs (69 to 72 atoms): 12 to 16 s each on one H200.", "ωB97M-V single point in our DFT code, with a search for lower electronic states, 3 runs (69 to 72 atoms): 26 to 29 s each on one H200.", "HSE06-D3(BJ) single point in our DFT code, with a search for lower electronic states (76 atoms): 169 s on 16 vCPUs (AMD EPYC).", "ωB97M-V single point in our DFT code, with a search for lower electronic states (76 atoms): 712 s on 16 vCPUs (AMD EPYC).", "search for a molecule's low forms with the learned potential OrbMol-v2, 4 runs (2 to 7 atoms): 8 to 15 s each on 8 vCPUs (AMD EPYC, Intel Xeon).", "r²SCAN+rVV10 relaxation of a molecule in our DFT code, with the learned potential OrbMol-v2 choosing the steps, 4 runs (2 to 7 atoms): 13 to 109 s each on 16 vCPUs (AMD EPYC, Intel Xeon).", "r²SCAN+rVV10 single point of a molecule in our DFT code, with a search for lower electronic states, 4 runs (2 to 7 atoms): 36 to 64 s each on 8 vCPUs (AMD EPYC, Intel Xeon).", "rev-vdW-DF2 single point of a molecule in our DFT code, with a search for lower electronic states, 4 runs (2 to 7 atoms): 20 to 45 s each on 8 vCPUs (AMD EPYC, Intel Xeon).", "RPBE single point of a molecule in our DFT code, with a search for lower electronic states, 4 runs (2 to 7 atoms): 9 to 43 s each on 8 vCPUs (AMD EPYC, Intel Xeon).", "HSE06-D3(BJ) single point of a molecule in our DFT code, with a search for lower electronic states, 4 runs (2 to 7 atoms): 17 to 48 s each on 8 vCPUs (AMD EPYC, Intel Xeon).", "ωB97M-V single point of a molecule in our DFT code, with a search for lower electronic states, 3 runs (2 to 6 atoms): 52 to 80 s each on 8 vCPUs (AMD EPYC).", "a run of our DFT code that needed more memory (7 atoms): 87 s on 8 vCPUs (Intel Xeon).", "ωB97M-V single point of a molecule in our DFT code, with a search for lower electronic states (7 atoms): 59 s on 16 vCPUs (AMD EPYC).", "r²SCAN+rVV10 single point of the bulk crystal in our DFT code, with a search for lower electronic states (3 atoms): 4 s on 16 vCPUs (AMD EPYC).", "rev-vdW-DF2 single point of the bulk crystal in our DFT code, with a search for lower electronic states (3 atoms): 4 s on 16 vCPUs (AMD EPYC).", "RPBE single point of the bulk crystal in our DFT code, with a search for lower electronic states (3 atoms): 4 s on 16 vCPUs (AMD EPYC).", "HSE06-D3(BJ) single point of the bulk crystal in our DFT code, with a search for lower electronic states (3 atoms): 69 s on 16 vCPUs (AMD EPYC).", "ωB97M-V single point of the bulk crystal in our DFT code, with a search for lower electronic states (3 atoms): 16 s on one H200."]}